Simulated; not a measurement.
{"formula": "Sc3VC3", "space_group": "Cmcm", "property": "orbital make-up of the electronic states", "method": {"name": "r²SCAN, with Löwdin's projections of the states", "program": "our DFT code", "known_error": "In our tests on 61 crystals, our DFT code and VASP agreed within 0.05 eV on a centre and 1 point on a share nine times in ten, but another choice of orbitals often changes a share by 10 to 60% of itself, and typically moves a centre by 0.1 eV, or by 0.3 for an early metal's d and 0.7 for a metal's p."}, "notes": ["Our DFT code projects the states on free atoms' orbitals, made orthogonal by Löwdin's method, and our own script averages over energy, so counts and shares are approximate.", "A shell's centre is the mean energy of the middle 80% of its filled states, over all its element's atoms, and its marks are the means around their 10% and 90% points. Its count includes its share of the bonds, so a formally empty shell has one too.", "Energies are from the Fermi level, and states are counted down to −17 eV. A shell may have gaps between its marks, so its centre is a mean and needn't be a level. Weight in a distant band can pull a mark far out, and the centre too.", "Densities of states are of both spins, and are converged to about 5%, except beside narrow peaks and in dips. Those at the Fermi level are averaged over about 0.1 eV, so beside a steep edge they take in its tail.", "The rest of the states lies in shells that aren't named, such as most elements' outer s, or in no orbital, as between the atoms. Most metals' empty p shells aren't projected on, so their neighbours' counts and shares take in part of that weight.", "The d shell of Sc is wide enough to take in part of the neighbours' states, so its weight in the filled states and at the Fermi level can be too high.", "The remaining notes are on the crystal's structure and ground state.", "r²SCAN can give a metal moments that are too large, or that the real one lacks, and can choose the wrong order."], "caution": "The crystal's structure or ground state is in some doubt; see the notes after the results.", "values": {"filled_shells": {"Sc 3d": {"electrons_per_atom": 1.7, "centre_eV": null, "lower_mark_eV": null, "upper_mark_eV": -0.7}, "V 3d": {"electrons_per_atom": 3.7, "centre_eV": -2.1, "lower_mark_eV": null, "upper_mark_eV": -0.6}, "C 2p": {"electrons_per_atom": 3.5, "centre_eV": -2.26, "lower_mark_eV": -3.7, "upper_mark_eV": -1.0}}, "states_at_the_fermi_level_per_eV_per_atom": 0.093, "mean_states_per_eV_per_atom_in_ranges_from_the_fermi_level": {"−1.5 to 0 eV": 0.56, "−0.3 to 0 eV": 0.18, "0 to 0.3 eV": 0.14, "0 to 1.5 eV": 0.39}, "shares_at_the_fermi_level_percent": {"Sc 3d": 48, "C 2p": 26, "V 3d": 13, "the rest": 14}, "states_at_the_fermi_level_per_eV_per_atom_of_its_element": {"Sc 3d": 0.1, "V 3d": 0.082, "C 2p": 0.056}}, "structure": {"cell": {"a": 8.481, "b": 9.69, "c": 4.696}, "sites": [["Sc", "4c", 0, 0.1108, 0.25], ["Sc", "8g", 0.2287, 0.3808, 0.25], ["V", "4c", 0, 0.682, 0.25], ["C", "4c", 0, 0.8748, 0.25], ["C", "8g", 0.2157, 0.621, 0.25]], "relaxed_in": "r²SCAN", "starting_structure": "a calculated one from the Alexandria database"}, "ground_state": {"method": "r²SCAN", "program": "our DFT code", "energy_above_hull_meV_per_atom": 63, "magnetic_order": "antiferromagnetic", "kind_of_order_is_decided_in_this_method": false}, "notes_on_the_results": {"notes": ["Part of Sc 3d lies far down, among the s bands, which pull its lower mark down to −7.9 eV, and can pull its centre too, which comes out at −2.40 eV, so neither is given as a value.", "Part of V 3d lies far down, among the s bands, which pull its lower mark down to −5.5 eV, so that isn't given as a value.", "Within 1.5 eV of the Fermi level the density of states, per eV and atom and averaged over about 0.1 eV, is highest (1.00) at −1.25 eV. It stays above half of that from −2.88 to −0.53 eV, which reaches beyond those 1.5 eV. Within 1.5 eV of the Fermi level it is lowest (0.078) at +0.05 eV.", "The remaining notes are on the crystal's structure and ground state.", "The magnetic order is undecided, since the lowest states are too close to rank with confidence."]}, "run_times": {"this_property": ["Our DFT code, r²SCAN single point with density of states (28 atoms, 160 k-points, 784-point k-mesh for the density of states, spin-polarised): 92 s on 16 vCPUs (AMD EPYC)."]}}